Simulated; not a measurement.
{"formula": "TaFeNi2", "space_group": "P4/mmm", "property": "magnetocrystalline anisotropy and orbital moments", "method": {"name": "r²SCAN with spin–orbit coupling, in the projected form, by second variation, summed by tetrahedra", "program": "dft", "known_error": "On 20 ferromagnetic metals in our tests, given their measured structures and orders, it had the measured easy direction for 16 and the anisotropy constant within a factor of two for 10, but another order can reverse its sign. r²SCAN has no unique form for spins that can tilt. On 60 random magnets with small cells, in the DFT code but with smearing, older PAW data and coarser k-meshes, the spin–orbit part in its multicollinear form, which we trust less, differed from the projected form's by a median of 21%, and had the other sign for 6. In the projected form, second variation came within 10% of self-consistent runs for 56 of the 58 of those that had both."}, "notes": ["With so heavy an element, second variation can be a third off a self-consistent result.", "The anisotropy is for 0 K, and includes the dipolar energy. We haven't tested the orbital moments against measurements.", "The remaining notes are on the crystal's structure and ground state.", "r²SCAN puts the magnetic metals Cr, Fe and Co too low in energy beside many of their compounds, so one that has been made can seem unstable, most of all where that element is among its competing phases.", "r²SCAN can give a metal moments that are too large, or that the real one lacks, and can choose the wrong order."], "values": {"anisotropy_constant_MJ_per_m3": -1.81, "anisotropy_energy_meV_per_magnetic_atom": -0.55, "easy_plane_at_right_angles_to": "c", "direction_is_clear_of_the_k_point_error": true, "field_that_turns_it_out_of_the_plane_T": 21, "spin_magnetisation_T": 0.22, "orbital_moments_μB": {"spins along c": {"Ta": -0.037, "Fe": 0.061, "Ni": 0.005}, "spins along a": {"Ta": -0.027, "Fe": 0.03, "Ni": 0.008}}}, "structure": {"cell": {"a": 3.635, "c": 3.694}, "sites": [["Ta", "1a", 0, 0, 0], ["Fe", "1c", 0.5, 0.5, 0], ["Ni", "2e", 0, 0.5, 0.5]], "relaxed_in": "r²SCAN", "starting_structure": "a calculated one from the Alexandria database"}, "ground_state": {"method": "r²SCAN", "program": "dft", "energy_above_hull_meV_per_atom": 118, "magnetic_order": "ferromagnetic"}, "notes_on_the_results": {"notes": ["Spin–orbit coupling is added to the collinear state by second variation. In r²SCAN the spin moments within atomic spheres are Ta −0.36, Fe 1.90, Ni −0.17 μB. The magnetic atoms are taken to be those of Fe.", "The spins lie in the plane at right angles to c. Along c they cost 0.55 meV per magnetic atom more, so K = −1.81 MJ/m³, to within about 0.05 from the k-points and how they are summed.", "In meV per magnetic atom, the energy along a less that along c is made of −0.54 from spin–orbit coupling in second variation with smearing, −0.02 from removing the smearing and +0.01 from the dipolar fields between the atoms (without a sample's shape). Half the change in each element's spin–orbit energy is Ta −0.50, Fe +0.23, Ni −0.11. That splits what two elements cause together equally between them, and would add up to the first part if second order were exact.", "Orbital moments are means over a site's atoms, projected on orthogonalised (Löwdin) atomic orbitals, in second variation, and positive where parallel to the atom's spin.", "As a magnet it has no easy axis, and so no magnetic hardness.", "The dipolar part is summed over the spin density of the run without spin–orbit coupling. It leaves out each atom's field on itself, taking an atom to be all the points that lie nearest to it.", "In its projected form, r²SCAN sees the spin density only along the direction that is being tested, so a tilt of the spins away from that direction has no exchange field.", "The finest k-mesh has 23,328 points. The directions' energies are summed on it by tetrahedra, which have no smearing but converge more slowly with the k-mesh. The density, the spin and orbital moments and the elements' shares have a Gaussian smearing of 0.1 eV. The PAW data and the cutoff, of 561 eV, are the defaults of the DFT code.", "The remaining notes are on the crystal's structure and ground state.", "Another structure of this formula, one built by analogy with a form of TaCoNi₂, in space group Amm2, lies 23 meV per atom below the crystal."]}, "run_times": {"this_property": ["r²SCAN single point (4 atoms, 864 k-points, spin-polarised): 17 s on 4 vCPUs (Intel Xeon).", "NumPy and SciPy, dipolar sum over the spin density: 2 s on 4 vCPUs (Intel Xeon).", "r²SCAN single point with force-theorem magnetic anisotropy, continued from the converged state, 2 runs (4 atoms, 864 k-points, spin-polarised): 1.8 min (6,912-point k-mesh for the non-self-consistent bands) and 4.3 min (23,328-point k-mesh for the non-self-consistent bands) on 4 vCPUs (Intel Xeon).", "Together these used 25 vCPU-minutes."]}}